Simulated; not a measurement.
{"step": "Ni(CH2CHCH2)2* → Ni(CH2CHCH2)(CH2CHCH)* + H*", "covered_by": "N(CH3)2*, 3 in the cell, or 2.6 a nm²", "face": "NiSi₂(111)", "about": "Part of a network of reactions for the thermal atomic layer deposition of NiSi2 on itself. The slab was cut from the crystal at rev-vdW-DF2's lattice (a = 5.437 Å), and is 10.9 Å thick, with its lowest 50% of atoms held and Si outermost. In rev-vdW-DF2 it had the lowest surface energy of 18 endings of 9 low-index faces that aren't polar, each in its smallest cell, at chemical potentials midway between those of the film's equilibria with its two neighbouring solids. In rev-vdW-DF2's tests of this slab with Cl, CO and an adatom, a finer k-mesh than the energies' moved an energy of adsorption by up to 0.02 eV (2.5%), a wider cell (where the site was the same) by 0.009 eV (1.1%), and more held layers by 0.01 eV (1.2%), where the percentages are of those energies' mean size.", "method": "Plane-wave PAW DFT in our DFT code. rev-vdW-DF2 made the structures and vibrations, from starts that learned potentials proposed, and r²SCAN+rVV10, optB88-vdW and RPBE are single points on those structures. optB88-vdW is close kin to rev-vdW-DF2, so their agreement shows little. RPBE has no dispersion, so it binds large fragments too weakly, to the slab and to each other. A star marks what is adsorbed. Energies are electronic, with no zero-point energy unless they say so. PET-MAD ran with D3 dispersion. The slab is Ni36Si72, with its lowest 54 atoms held, in a cell of 1.15 nm² by 27.5 Å, with a dipole correction. Its k-mesh is 2×2 shifted for structures and 3×3 shifted for energies, which are extrapolated from a Gaussian smearing of 0.2 eV. Each energy had a search for lower electronic states. rev-vdW-DF2's also tested for a magnet, and the other methods have spin only where it found one. In a bond or a structure the slab's atoms are marked (s) and the layer's (l), and z is from the slab's highest atom under the layer alone. Atoms count as bonded within 1.22 times the sum of their covalent radii plus 0.1 Å, and hollows of different stacking aren't told apart. Wavenumbers are with the slab held still, so by the reduced mass the stretch of a bond to one of its atoms is too low, by up to about half where that atom is much the lighter. The layer is held still too, so the stretch of a heavy atom's bond to one of its light atoms can be several times too low. The layer's copies are spectators, and whatever the equation names is added to them. Every structure has that same count, which stay whole on the slab but are arranged anew, and its energy is taken against the layer alone, as its own search arranged it, which needn't be the lowest way. What is added can squeeze the spectators into the rest of a small cell, which can cost more than on a wide face at this coverage. Only a metal atom that is added, bare or in a complex, may bond to spectators, and not if one of its ligands is their like. Any other bond to one counts as another species, and so as another step. Whether such a layer would form, or last at a process's temperature, isn't tested here. Each reactant and product is at its lowest found, in a cell of its own with the whole layer. But Ni(CH2CHCH2)2* was sought by landing the free molecule, so a lower form may lie behind a barrier. A path may pass through such a form, and the values still count from the given one.", "the_layer_alone_in_rev-vdW-DF2": {"copies_by_their_bonds": {"N to 1 Si": 3}}, "search": "The learned potential PET-MAD began 18 scans and 40 guesses with the bonds half made, tried tops in 112 further arrangements of the spectators, and refined the lowest. DFT tried 2 of its lowest paths, and a lower one may exist. Moves between sites, of the spectators too, are taken to be faster than the step.", "known_errors": ["Against 15 barriers of small molecules on Ru, Rh, Ir and NiAl, derived from measurements (three are those of functionals that match molecular beams, one of them RPBE), the mean absolute error was 0.41 eV (46% of the mean size) in rev-vdW-DF2, 0.50 (55%) in r²SCAN+rVV10, 0.35 (39%) in optB88-vdW and 0.16 (18%) in RPBE. On average rev-vdW-DF2 put the 7 from the gas 0.56 eV (77%) too low, the 5 splittings on the surface 0.29 eV (31%) too low and the 3 recombinations 0.28 eV (22%) too high. In rev-vdW-DF2, 29 differences between them of over 0.2 eV (0.87 on average) were 58% off, and 86% had the right sign. So rev-vdW-DF2 missed our pass mark (0.2 eV and 25%, with differences under 50% off and 85% right in sign). RPBE met it. Trends between faces are barely tested. No measured case had a halogen, a precursor or a large ligand, or was on Mo or a silicide.", "In all 26 whole reactions that were checked against tabulated enthalpies (of metal halides, carbonyls and RuO₄), all four methods put the way from the gaseous precursor to the film too far uphill, by a mean 1.6 to 1.9 eV a molecule (47% to 57% of the mean size). Their spread doesn't show this error, and how it's shared among the steps is unknown.", "That check is of clean faces. Among spectators only two values were checked, water's binding among O on Ru and CO's barrier to burning among O on Rh (with 0.44 of a layer, against the measured 0.5), and the mean absolute error was 0.18 eV (20% of the mean size) in rev-vdW-DF2, 0.33 (37%) in r²SCAN+rVV10, 0.18 (21%) in optB88-vdW and 0.27 (30%) in RPBE. These are too few for a pass.", "A lower arrangement may exist. A fragment that is no step's reactant has seldom had such a start.", "Of 161 random states and tops on covered faces, a search twice as long from another seed found one lower by over 0.1 eV for 29 (18%), by 1.12 eV at most, and only a higher one for 25. It found one for 1 of the 2 that had none.", "In 14 random cases with no spin in the narrower cells, VASP's r²SCAN+rVV10 gave the saddles' heights over their two ends within 0.008 eV of this program's on average (1.0% of their mean size), and 0.04 eV at worst."], "outcome": "The top is a saddle that was converged on DFT's forces, with a negative curvature along its mode. DFT relaxations from its two sides gave the structures before and after it. Those could stop at 0.05 eV/Å, so either may be a shelf and no true minimum.", "top_above_the_reactants_eV": {"covered": {"rev-vdW-DF2": 1.31, "r²SCAN+rVV10": 1.23, "optB88-vdW": 1.44, "RPBE": 1.32, "range": "0.21 eV, 16% of their mean size (0.21 eV without RPBE)"}, "clean": {"rev-vdW-DF2": 1.34, "r²SCAN+rVV10": 1.38, "optB88-vdW": 1.38, "RPBE": 1.41}}, "top_above_the_free_molecule_eV": {"covered": {"rev-vdW-DF2": -0.82, "r²SCAN+rVV10": -1.13, "optB88-vdW": -0.84, "RPBE": 1.47, "range": "2.60 eV, 244% of their mean size (0.31 eV without RPBE)", "signs": "differ, but only by RPBE's"}, "clean": {"rev-vdW-DF2": -1.55, "r²SCAN+rVV10": -1.79, "optB88-vdW": -1.61, "RPBE": -0.11}}, "rise_of_the_top_from_the_clean_face_eV": {"rev-vdW-DF2": 0.74, "r²SCAN+rVV10": 0.66, "optB88-vdW": 0.77, "RPBE": 1.58, "range": "0.92 eV, 98% of their mean size (0.11 eV without RPBE)", "signs": "agree"}, "entrance": "PET-MAD pressed the molecule through the layer onto the slab and lifted it off in several ways, and DFT relaxed only the highest point of the lowest one or two, with the height of its centre held and springs that keep its bonds from stretching far, which can raise it. A point whose layer then moved by over 0.8 Å is passed over, so the easiest way in may be lower. It lay 5.4 Å from the slab, and at -0.18 eV against the free molecule in rev-vdW-DF2. So no clear barrier over the gas was seen, but the potential may hide one further in. The layer moved by up to 0.3 Å in that relaxation, so a point further in may lie higher.", "rates": {"about": "By transition-state theory, at kT/h over the highest in free energy of the top and the two sides, with no tunnelling, diffusion or count of equivalent paths. Where two fragments meet, a constant is per site, and is to be multiplied by both coverages. The adsorbate's atoms vibrate harmonically on a rigid slab, with imaginary modes and those under 50 cm⁻¹ raised to that, which understates the entropy of what is loosely bound. They leave out the layer's own vibrations and the entropy of its arrangements. The products apart have no energy here, so no rise to them is counted.", "°C": [200, 300, 400], "forward": {"rev-vdW-DF2_zero_point_change_to_the_top_eV": -0.2, "rev-vdW-DF2_prefactor_over_the_top_at_300_°C_per_s": "5.2e+12", "log10_rate_constant_per_s": {"rev-vdW-DF2": [0.9, 3.0, 4.5], "r²SCAN+rVV10": [1.8, 3.7, 5.1], "optB88-vdW": [-0.5, 1.9, 3.5], "RPBE": [0.8, 2.9, 4.4], "range": [2.3, 1.8, 1.6], "range_without_RPBE": [2.3, 1.8, 1.6]}}, "from_the_gas": {"about": "Of an ideal gas that is trapped at every collision, and then either leaves or takes this step, on 15 sites a nm². It assumes a free way to where the path begins, which may be a ready hole in the layer, so the real chance may be orders of magnitude lower.", "collisions_per_site_and_s_at_10_Pa": [6800.0, 6200.0, 5700.0], "log10_chance_per_collision_if_the_way_in_is_free": {"rev-vdW-DF2": [0.0, 0.0, 0.0], "r²SCAN+rVV10": [0.0, 0.0, 0.0], "optB88-vdW": [0.0, 0.0, 0.0], "RPBE": [-20.7, -18.1, -16.2], "range": [20.7, 18.1, 16.2], "range_without_RPBE": [0.0, 0.0, 0.0]}}}, "in_rev-vdW-DF2": {"apart": {"Ni(CH2CHCH2)2*": "Ni to 1 Ni and 2 Si; C to 1 Si (×2)"}, "along_the_path": {"before": {"eV_against_the_top_on_the_structures_mesh": -1.06, "parting_C2–H4_Å": 1.09, "bonded": "Ni to 1 Ni and 2 Si; C to 1 Si (×2)"}, "top": {"eV_against_the_top_on_the_structures_mesh": 0.0, "parting_C2–H4_Å": 1.59, "bonded": "Ni to 1 Ni and 2 Si; C to 1 Si (×3); H to 1 Ni"}, "after": {"eV_against_the_top_on_the_structures_mesh": -0.38, "parting_C2–H4_Å": 2.66, "bonded": "Ni to 1 Ni and 2 Si; C to 1 Si (×3); H to 1 Ni and 1 Si"}}, "at_the_top": {"bonds_to_the_slab_Å": {"Ni1–Si(s)": [2.25, 2.52], "Ni1–Ni(s)": [2.54], "C2–Si(s)": [1.95], "H4–Ni(s)": [1.65], "C7–Si(s)": [1.92], "C10–Si(s)": [1.98]}, "own_bonds_Å": {"Ni1–C2": 2.06, "Ni1–C5": 2.04, "C2–C5": 1.43, "C5–C7": 1.53, "Ni1–C13": 2.14, "C10–C13": 1.49, "Ni1–C15": 2.05, "C13–C15": 1.4}, "bader_charge_e": -1.84, "bader_charges_e": {"Ni1": 0.21, "C2": -0.73, "C5": -0.09, "C7": -0.62, "C10": -0.56, "C13": -0.08, "C15": -0.12}, "work_function_eV": {"the_layer_alone": 3.94, "with_it": 3.65}, "wavenumbers_cm-1": "809i 94 109 128 141 176 205 225 255 302 329 372 381 395 472 497 498 590 688 689 702 747 826 865 867 883 908 920 1002 1061 1062 1085 1104 1166 1173 1232 1234 1327 1360 1387 1396 1480 2900 2931 2967 2977 2990 3005 3023 3049 3090", "to_the_nearest_spectators_Å": ["H9–H(l) 2.07", "H8–H(l) 2.11", "H14–H(l) 2.16"], "structure_Å": "Ni1 0.00 0.00 1.35; C2 -0.13 2.02 1.73; H3 -0.87 2.33 2.48; H4 0.49 3.01 0.65; C5 1.08 1.47 2.26; H6 1.07 1.43 3.37; C7 2.51 1.61 1.75; H8 3.00 2.41 2.34; H9 3.08 0.69 1.96; C10 -2.55 -1.65 1.94; H11 -2.33 -2.73 1.96; H12 -3.53 -1.50 2.42; C13 -1.47 -0.90 2.62; H14 -1.77 -0.03 3.21; C15 -0.18 -1.41 2.82; H16 0.05 -2.44 2.51; H17 0.44 -1.02 3.63; Ni(s) -0.99 -0.28 -0.97; Si(s) 0.92 -1.43 -0.13; Si(s) -0.90 1.89 -0.06; Ni(s) 0.96 3.13 -0.93; Si(s) 2.81 1.92 -0.12; Si(s) -2.85 -1.39 0.00; H(l) 2.64 -1.19 2.71; H(l) 1.98 4.08 3.10; H(l) -2.97 1.16 1.86"}}, "notes": ["In RPBE the reactant lies above the free molecule at this structure, so barriers and rates from that state mean little there."], "run_times": ["a search for a fragment's layers with the learned potential PET-MAD (189 atoms): 6,676 s on 16 vCPUs (AMD EPYC).", "anneals by molecular dynamics, and relaxations with a learned potential, and not DFT (135 atoms): 94 s on one shared H100.", "relaxations with a learned potential, and not DFT (135 atoms): 1 s on one shared H100.", "rev-vdW-DF2 relaxation of a slab in our DFT code, 5 runs (135 atoms): 136 to 416 s each on 16 vCPUs (AMD EPYC).", "rev-vdW-DF2 single point on a slab in our DFT code, with a search for lower electronic states, 3 runs (135 to 152 atoms): 31 to 456 s each on 16 vCPUs (AMD EPYC, Intel Xeon).", "a search for a fragment's poses with the learned potential PET-MAD (125 atoms): 778 s on 16 vCPUs (AMD EPYC).", "a search for a step's saddles with the learned potential PET-MAD, 2 runs (125 to 152 atoms): 777 to 2,576 s each on 16 vCPUs (AMD EPYC).", "a search for a fragment's poses among spectators with the learned potential PET-MAD (152 atoms): 1,899 s on 16 vCPUs (AMD EPYC).", "rev-vdW-DF2 search for a saddle and its ends in our DFT code, with the learned potential PET-MAD choosing the steps (152 atoms): 1,247 s on 16 vCPUs (Intel Xeon).", "r²SCAN+rVV10 single point on a slab in our DFT code, with a search for lower electronic states, 2 runs (135 to 152 atoms): 149 to 182 s each on 16 vCPUs (AMD EPYC).", "optB88-vdW single point on a slab in our DFT code, with a search for lower electronic states, 2 runs (135 to 152 atoms): 60 to 63 s each on 16 vCPUs (AMD EPYC).", "RPBE single point on a slab in our DFT code, with a search for lower electronic states, 2 runs (135 to 152 atoms): 40 to 91 s each on 16 vCPUs (AMD EPYC, Intel Xeon).", "rev-vdW-DF2 force constants of an adsorbate by finite differences in our DFT code, 3 runs (152 atoms): 627 to 776 s each on 16 vCPUs (AMD EPYC, Intel Xeon)."]}